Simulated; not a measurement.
{"formula": "SrVO3", "space_group": "P4/mbm", "property": "dielectric response", "method": {"name": "PBEsol+U (U = 2.4 eV on V) perturbation theory, at 0 K, in its magnetic order", "program": "dft", "known_error": "In our tests of PBEsol on magnetic insulators, nearly all with a U, the electronic permittivity was typically 17% above the measured one (17 crystals, whose mean errors ran from 5 to 40%), and the static one typically 15% off, mostly too high, and at worst by about 43% (19, many measured at room temperature)."}, "notes": ["The remaining notes are on the crystal's structure and ground state.", "r²SCAN+U can choose the wrong magnetic order, or give one to a crystal that really has none.", "A U can give moments to a compound with one d electron that really has none, as it does the metal SrVO₃, and VO₂, whose ions really pair."], "caution": "Some of these results are doubtful; see the notes after them.", "structure": {"cell": {"a": 5.406, "c": 3.936}, "sites": [["Sr", "2a", 0, 0, 0], ["V", "2c", 0, 0.5, 0.5], ["O", "2d", 0, 0.5, 0], ["O", "4h", 0.2407, 0.7407, 0.5]], "relaxed_in": "r²SCAN+U (U = 1 eV on V)", "starting_structure": "a calculated one from the Open Quantum Materials Database"}, "values": {"static_permittivity": null, "electronic_permittivity": null, "ionic_permittivity": null, "refractive_index": null, "principal_refractive_indices": null, "birefringence": null, "reflectance_below_the_gap": null, "electronic_polarisability_Å3_per_formula_unit": null, "static_permittivity_tensor": null, "electronic_permittivity_tensor": null, "born_charges_e": null, "infrared_active_frequencies_cm-1": null, "permittivity_that_each_adds": null, "other_optical_frequencies_cm-1": null, "highest_polar_longitudinal_frequency_cm-1": null}, "ground_state": {"method": "r²SCAN+U", "program": "dft", "energy_above_hull_meV_per_atom": 0, "magnetic_order": "antiferromagnetic"}, "notes_on_the_results": {"notes": ["In r²SCAN+U the gap is under 0.3 eV, so the crystal was relaxed again in PBEsol+U, with a U of 2.4 eV on V. These results are for that crystal, and the structure that is given is the one from which it began. The new cell is 1.4% smaller, and its gap on the k-mesh is 0.08 eV.", "The numbers that follow are only as calculated, and are too unsure to count as results. In PBEsol+U the gap is only 0.08 eV, under our limit of 0.1 eV, below which the response to a field may not be converged.", "Electronic permittivity ε∞, with the ions held: 9.18 in the plane of a and b and 7.80 along c, with a mean of 8.72. Well below the gap and above the vibrations, the mean gives a refractive index of 2.953, and the birefringence is 0.236, with the lower index for a field along c. The least direct gap is only 0.08 eV in PBEsol+U, whose gaps are usually too narrow, so the electronic permittivity and the figures that grow with it may be too large. In our tests r²SCAN's ε∞ was 7% above measurement in GaAs, but 29% in Cu₂O, whose band edge has d states.", "Born charges in e, as means over directions: Sr +2.61, V +6.54 (principal values +5.11, +6.13 and +8.38), O1 −2.89 (principal values −5.13, −2.06 and −1.47), O2 −3.13 (principal values −5.67, −1.95 and −1.77).", "The static permittivity is too unsure to count as a result. A vibration at Γ is imaginary, at 136i cm⁻¹, so in PBEsol+U the crystal would distort, unless zero-point motion or heat holds it. The ions' response holds only at a minimum. Moving the atoms along the vibration at 136i cm⁻¹ would lower the space group to P2_1/c or C2/m, or further, depending on how its components are combined. As calculated, the static permittivity would be 62.6 in the plane of a and b and 38.4 along c, with a mean of 54.5.", "Optical vibrations at Γ, without the longitudinal shift, run from 136i to 772 cm⁻¹, and number 27. The lowest optical vibration's kinetic energy is 100% O, and the highest one's 100% O. With the field that a long polar wave brings, the polar vibrations reach 730 cm⁻¹ at most, so the highest frequency is still the 772 of one that isn't polar.", "By site, the lowest vibration's kinetic energy is 100% O2.", "The remaining notes are on the crystal's structure and ground state.", "The crystal's relaxation began in space group Pnma with 20 atoms in the primitive cell, and ended within 0.03 Å of the higher symmetry of space group P4/mbm."]}, "run_times": {"this_property": ["PBEsol+U single point, 4 runs (20 atoms, 36 k-points, spin-polarised): from 6 s to 8 s on 4 vCPUs (AMD EPYC), summing to 28 s.", "PBEsol+U search for the lowest filling of the orbitals, 2 runs (20 atoms, 18 k-points, spin-polarised, light settings): 10 to 76 s each on 4 vCPUs (AMD EPYC).", "PBEsol+U relaxation, 3 runs (20 atoms, spin-polarised): from 8 s (96 k-points, 8 steps) to 11 s (392 k-points, 2 steps) on 16 vCPUs (AMD EPYC), summing to 30 s.", "PBEsol+U single point with band energies, 2 runs (20 atoms, 392 k-points, spin-polarised): 18 s (bands at 16 k-points) and 26 s (bands at 100 k-points) on 16 vCPUs (AMD EPYC).", "PBEsol+U DFPT Γ-point phonons, permittivity and Born charges with their ground state (20 atoms, 245 k-points, 384-point k-mesh for the field's response in a reduced basis, spin-polarised): 10 min on 32 vCPUs (AMD EPYC).", "Together these used 5.8 vCPU-hours."]}}